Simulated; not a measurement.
{"formula": "Sr2AgN", "space_group": "R-3m", "property": "refractive index and optical absorption", "method": {"name": "r²SCAN+rVV10 by independent particles, moved to HSE06's gap, without excitons, local fields, phonons or spin–orbit coupling", "program": "dft", "known_error": "In our tests on 54 crystals with direct gaps over 1.2 eV, it missed the refractive index measured below the gap by 3% on average, while Abbe numbers were about a quarter too high, and absorption near the edge was often only half the measured."}, "notes": ["The onsets share the error of HSE06's gap. In our tests on 80 compounds of Cu or Ag, HSE06 missed the measured gap by 0.35 eV on average, and was usually too narrow.", "Coordinates of k are in the reciprocal axes of the conventional cell."], "caution": "Some of these results are doubtful; see the notes after them.", "values": {"refractive_index_at_long_wavelengths": 3.7, "electronic_permittivity": 13.8, "refractive_index_at_589_nm": 3.16, "refractive_index_at_589_nm_by_polarisation": {"across c": 2.29, "along c": 4.9}, "birefringence_at_long_wavelengths": 0.775, "birefringence_at_589_nm": 2.615, "abbe_number": null, "onset_of_direct_absorption_at_1_per_μm_eV": 0.94, "onset_above_band_gap_eV": 0.65, "onset_of_direct_absorption_at_10_per_μm_eV": 1.14, "direct_absorption_at_589_nm_per_μm": 36, "efficiency_of_an_ideal_solar_cell_0.5_μm_thick_by_direct_absorption_percent": 3.2}, "structure": {"cell": {"a": 3.841, "c": 23.003}, "sites": [["Sr", "6c", 0, 0, 0.2256], ["Ag", "3a", 0, 0, 0], ["N", "3b", 0, 0, 0.5]], "relaxed_in": "r²SCAN+rVV10", "starting_structure": "a calculated one from the Alexandria database"}, "ground_state": {"method": "r²SCAN+rVV10", "program": "dft", "energy_above_hull_meV_per_atom": 64, "magnetic_order": "none"}, "notes_on_the_results": {"notes": ["Every transition is moved up by 0.12 eV, which makes the least direct gap 0.94 eV, as in HSE06. The band gap in HSE06 is 0.29 eV, and without phonons nothing is absorbed between the two.", "The transition across r²SCAN+rVV10's least direct gap, at the zone-boundary point k = (0.5, 0, 0.5), is allowed: its Kane energy 2|p|²/m is 3.28 eV, as a mean over polarisations (4.9 across c and 0.12 along c).", "Some polarisation reaches 1 per μm at 0.94 eV, and at 1.40 eV all of them do, a spread of 0.46 eV. By axis, it is first reached at 0.94 eV across c and 1.40 eV along c.", "Up to 8 eV, the mean ε₂, smoothed by 0.1 eV, has peaks of 18 at 1.5 eV, 21 at 2.6 eV and 4.2 at 6.2 eV.", "Light of 589 nm lies above the direct gap, so the index there is the real part of a complex one, which we haven't tested and which can change fast with the wavelength. The mean index rises by 0.3531 from 656 to 486 nm, for an Abbe number of 6.1, which doesn't count, since the crystal absorbs at or near those wavelengths.", "The mean indices, the absorption, its onsets and the efficiency are from n and k averaged over the three principal polarisations, whose permittivities are the eigenvalues of the complex tensor. The electronic permittivity is the mean of those eigenvalues in the static limit, and so needn't be the mean index squared. At 589 nm the three polarisations have indices of 2.29, 2.29 and 4.90, and coefficients 4πk/λ of 47, 47 and 14 per μm. Where the polarisations differ much, a real film or powder can be far from their mean, depending on its grains' size and orientation.", "Sunlight (AM1.5G) offers 69.0 mA/cm² above the band gap of 0.29 eV, of which a film 500 nm thick on a mirror, with no reflection at its front, absorbs 51.0 by direct transitions. With only the radiative loss of a perfect absorber with that gap, a film's efficiency would be 3.2%. With so indirect a gap a real film also absorbs with a phonon's help, as silicon does, and could be far more efficient.", "The remaining notes are on the crystal's structure and ground state.", "Another structure of this formula, one built by analogy in space group Cmcm, lies 50 meV per atom below the crystal.", "In r²SCAN+rVV10, a gap as narrow as this crystal's is often half the real one, or less."]}, "run_times": {"this_property": ["HSE06 single point with band energies, 2 runs (4 atoms, 196 k-points): 23 s (bands at 4 k-points) and 25 s (bands at 5 k-points) on 16 vCPUs (Intel Xeon).", "HSE06 single point (4 atoms, 196 k-points): 9 s on 16 vCPUs (Intel Xeon).", "r²SCAN+rVV10 single point with independent-particle optics (4 atoms, 432 k-points, 51 bands, k·p interpolation between the k-points): 31 s on 4 vCPUs (Intel Xeon).", "r²SCAN+rVV10 single point with independent-particle optics (4 atoms, 432 k-points, 1 k-point for the optics, 17 empty bands): 18 s on 4 vCPUs (Intel Xeon).", "Together these used 18 vCPU-minutes."]}}